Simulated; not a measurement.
{"formula": "CaLaNpO6", "space_group": "P-31c", "property": "refractive index and optical absorption", "method": {"name": "r²SCAN with spin–orbit coupling, by independent particles, with the shift that would give HSE06's gap without the coupling, and without excitons, local fields or phonons", "program": "dft", "known_error": "In our tests it missed 15 measured gaps of compounds of Tl, Pb or Bi by 0.4 eV on average, mostly too low, and eight refractive indices were 4% too high."}, "notes": ["Each transition is smeared by 0.1 eV, which limits how well an onset is placed.", "The remaining notes are on the crystal's structure and ground state.", "Where empty 5f levels set the gap, that in r²SCAN can be far narrower than a hybrid functional's, and we haven't tested it against measurement.", "With spin–orbit coupling a gap in r²SCAN is usually too narrow, so it needn't be nearer the real one than the gap without."], "structure": {"cell": {"a": 5.78, "c": 9.768}, "sites": [["Ca", "2c", "1/3", "2/3", 0.25], ["La", "2b", 0, 0, 0], ["Np", "2d", "2/3", "1/3", 0.25], ["O", "12i", 0.0403, 0.3744, 0.638]], "relaxed_in": "r²SCAN", "starting_structure": "a calculated one from the Alexandria database"}, "values": {"refractive_index_at_long_wavelengths": 2.05, "electronic_permittivity": 4.21, "refractive_index_at_589_nm": 2.13, "refractive_index_at_589_nm_by_polarisation": {"across c": 2.16, "along c": 2.07}, "birefringence_at_long_wavelengths": 0.081, "birefringence_at_589_nm": 0.087, "abbe_number": null, "onset_of_direct_absorption_at_1_per_μm_eV": 2.8, "onset_above_band_gap_eV": 0.06, "onset_of_direct_absorption_at_10_per_μm_eV": 4.22, "direct_absorption_at_589_nm_per_μm": 0, "efficiency_of_an_ideal_solar_cell_0.5_μm_thick_by_direct_absorption_percent": 6.7}, "ground_state": {"method": "r²SCAN", "program": "dft", "energy_above_hull_meV_per_atom": 74, "magnetic_order": "none"}, "notes_on_the_results": {"notes": ["Every transition is moved up by 1.69 eV, which without the coupling would make the least direct gap 3.03 eV, as in HSE06. The coupling narrows r²SCAN's least direct gap by 0.28 eV, to 1.06 eV, which the shift makes 2.75 eV. It narrows r²SCAN's band gap by 0.28 eV, and the same change turns the 3.02 eV in HSE06 into 2.74 eV.", "The polarisations' onsets lie close together: their spread, from where one reaches 1 per μm to where all do, is 0.04 eV.", "Up to 10 eV, the mean ε₂, smoothed by 0.1 eV, has 5 peaks, of which the lowest in energy and the most prominent are 0.39 at 3.0 eV, 5.2 at 4.9 eV, 7.0 at 7.6 eV and 4.6 at 9.0 eV.", "The mean index rises by 0.0760 from 656 to 486 nm, for an Abbe number of 14.9, which doesn't count, since the crystal absorbs at or near those wavelengths.", "Sunlight (AM1.5G) offers 3.6 mA/cm² above the band gap of 2.74 eV, of which a film 500 nm thick on a mirror, with no reflection at its front, absorbs 3.0. With only the radiative loss of a perfect absorber with that gap, a film's efficiency would be 6.7%. That is as uncertain as the absorption near the edge.", "Without the coupling, by the same functional and shift, absorption would reach 1 per μm at 3.30 eV, which is 0.28 eV above its band gap of 3.02 eV; the spread between polarisations would be 0.20 eV; the index at 589 nm would be 2.13; the Abbe number would be 19.0; a film's efficiency would be 2.1%.", "With an empty 5f shell, the real absorption can begin far under HSE06's gap. UO₃'s begins about 1 eV under it (Wei et al., Chem. Sci. 16, 6744, 2025), and uranyl salts absorb from 2.5 eV (Skrodzki et al., Sci. Rep. 8, 11629, 2018), though our HSE06 gives UO₂F₂ a gap of 5.0 eV. The shift exceeds the unshifted direct gap with the coupling, so the strength of the absorption near the edge is uncertain. r²SCAN misplaces the f levels of La and Np, so the transitions from or to them are unreliable."]}, "run_times": {"this_property": ["r²SCAN single point (18 atoms, 48 k-points): 8 s on 4 vCPUs (AMD EPYC).", "HSE06 single point with band energies (18 atoms, 75 k-points, bands at 4 k-points): 2.3 min on 16 vCPUs (Intel Xeon).", "r²SCAN+SOC single point with band energies (18 atoms, 48 k-points, with a search for the band edges over many further k-points): 1.7 min on 16 vCPUs (Intel Xeon).", "r²SCAN+SOC single point with independent-particle optics (18 atoms, 75 k-points, 4,800-point k-mesh for the optics, 234 empty bands): 61 min on 32 vCPUs (Intel Xeon).", "r²SCAN single point with independent-particle optics (18 atoms, 75 k-points, 4,800-point k-mesh for the optics, 117 empty bands): 4.7 min on 16 vCPUs (Intel Xeon).", "r²SCAN single point with independent-particle optics (18 atoms, 75 k-points, 117 empty bands, k·p interpolation between the k-points): 7.7 min on 4 vCPUs (AMD EPYC).", "Together these used 36 vCPU-hours."]}}